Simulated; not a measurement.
{"formula": "Na3Y3TeS8", "space_group": "R-3m", "property": "Bader charges", "method": {"name": "r²SCAN, with Bader's analysis of the density", "program": "our DFT code", "known_error": "In our tests on over 100 crystals, our DFT code's and VASP's mean charges of an element differed by 0.01 e in the median, and by about 0.3 e at most, in perchlorates, where our DFT code's match a calculation with all the electrons."}, "notes": ["Sites are numbered by element in the order of the structure's list, and are given only where an element's atoms differ by 0.05 e or more.", "A Bader charge is not an oxidation state: in a salt it's usually smaller, and in an alloy it also counts how the atoms share the space.", "Our own script averages the atoms' charges, and gives any maximum of the density on a bond between two like atoms of a non-metal or metalloid to those atoms.", "The values leave out spin–orbit coupling.", "The remaining notes are on the crystal's structure and ground state.", "The gap in r²SCAN is typically 20 to 30% too narrow, by our tests."], "values": {"mean_charges_e": {"Na": 0.87, "Y": 2.03, "Te": 1.29, "S": -1.25}, "charges_of_unlike_sites_e": {"S1": -1.45, "S2": -1.18}, "mean_basin_volumes_Å3": {"Na": 9.4, "Y": 14.4, "Te": 19.3, "S": 33.4}}, "structure": {"cell": {"a": 7.916, "c": 19.947}, "sites": [["Na", "9d", 0.5, 0, 0.5], ["Y", "9e", 0.5, 0, 0], ["Te", "3a", 0, 0, 0], ["S", "6c", 0, 0, 0.2577], ["S", "18h", 0.1621, 0.8379, 0.0744]], "relaxed_in": "r²SCAN", "starting_structure": "a calculated one from the Alexandria database"}, "ground_state": {"method": "r²SCAN", "program": "our DFT code", "energy_above_hull_meV_per_atom": 17, "magnetic_order": "none"}, "run_times": {"this_property": ["Our DFT code, r²SCAN single point with Bader charges (15 atoms, 5×5×5 k-mesh): 33 s on 4 vCPUs (Intel Xeon)."]}}